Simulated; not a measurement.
{"formula": "HfSi2", "space_group": "Cmcm", "property": "thermal expansion", "method": {"name": "the quasi-harmonic approximation to first order (Grüneisen's relation), by finite displacements in r²SCAN", "program": "The DFT code for the forces and stresses, with our own scripts for the phonons and their sums", "known_error": "In our test of r²SCAN on 24 metals, mostly elements, the mean coefficient near 300 K was typically 10% from the measured one, and nine in ten were within 27%, while along an axis r²SCAN and PBEsol differed by up to 7 × 10⁻⁶/K in seven metals, and by 17 in a layered one."}, "notes": ["The phonons are frozen waves at one special wavevector, in a supercell of 24 atoms, with the crystal pulled and pushed by up to 0.8%.", "The modes and the stiffness are kept as at 0 K, so above 300 K a real crystal's coefficient usually rises further than these do.", "The full quasi-harmonic approximation, which lets the crystal soften as it swells and here, as a simplification, takes each frequency as a straight line in the strain, is no surer than the first order.", "In our test, a finer set of wavevectors typically moved the Grüneisen parameter of a group of modes by under 0.1, but by up to 0.4, and its mean frequency by up to 6%.", "The listed modes are at the volume of 0 K, and their Grüneisen parameters are for pressure from all sides. A single mode's is less sure than a group's, above all at a low frequency.", "In a metal the axes are much less sure than their mean.", "Left out are defects, melting and other changes of phase, and any anharmonicity beyond the modes' shift with strain.", "A mean coefficient is over the directions, and at one temperature unless a range is named. The bulk moduli are Reuss's bound. Those at 0 and 300 K are the static lattice's at those temperatures' volumes, so they have only the softening that comes from swelling. The modes are grouped by frequency, and their Grüneisen parameters are weighted by heat capacity. Those, the thermal pressures and any compliances are at the volume of 0 K with zero-point motion, and the mean coefficient is the thermal pressure over three times the modulus there.", "Wavevectors q are in the reciprocal axes of the conventional cell.", "The values leave out spin–orbit coupling."], "values": {"mean_linear_expansion_at_300_K_1e-6_per_K": 8.7, "expansion_by_axis_at_300_K_1e-6_per_K": {"a": 10.1, "b": 9.2, "c": 6.7}, "thermal_pressure_by_axis_at_300_K_MPa_per_K": {"a": 3.9, "b": 3.0, "c": 3.6}, "compliances_at_0_K_per_TPa": {"S11": 4.89, "S22": 6.53, "S33": 4.05, "S12": -1.6, "S13": -1.16, "S23": -1.13}, "mean_linear_expansion_by_temperature_1e-6_per_K": {"100 K": 4.4, "200 K": 7.5, "300 K": 8.7, "400 K": 9.2, "500 K": 9.4, "700 K": 9.7, "1000 K": 9.9, "1300 K": 10.0}, "mean_linear_expansion_from_300_to_1000_K_1e-6_per_K": 9.5, "fully_quasi_harmonic_expansion_at_300_K_1e-6_per_K": 9.0, "electrons_part_of_expansion_1e-6_per_K": 0.1, "mean_gruneisen_parameter_at_300_K": 1.49, "mean_frequency_by_third_of_the_modes_cm-1": {"lowest": 122, "middle": 258, "highest": 352}, "gruneisen_parameter_by_third_of_the_modes": {"lowest": 1.6, "middle": 1.4, "highest": 1.4}, "part_of_mean_expansion_by_third_of_the_modes_1e-6_per_K": {"lowest": 3.4, "middle": 2.7, "highest": 2.5}, "thermal_pressure_at_300_K_MPa_per_K": 3.4, "zero_point_swelling_percent_of_volume": 0.5, "volume_at_300_K_Å3_per_atom": 16.34, "density_at_300_K_g_per_cm3": 7.95, "static_bulk_modulus_GPa": 132, "bulk_modulus_at_0_K_GPa": 130, "bulk_modulus_at_300_K_GPa": 128, "heat_capacity_at_constant_pressure_at_300_K_J_per_K_mol_atoms": 22.4, "specific_heat_at_300_K_J_per_g_K": 0.286, "electrons_part_of_heat_capacity_J_per_K_mol_atoms": 0.2, "calculated_wavevectors": [{"at": "q = (1/4, 3/4, 1/4)", "modes_as_cm-1_and_gruneisen_parameter": [[100, 1.2], [106, 1.6], [113, 1.5], [119, 1.5], [147, 1.9], [150, 2.0], [201, 1.51], [203, 1.15], [264, 1.38], [286, 1.28], [291, 1.59], [301, 1.55], [302, 1.42], [310, 1.68], [334, 1.47], [337, 1.51], [376, 1.31], [450, 1.16]]}]}, "measured": ["Measured: density 8.04 g/cm³.", "Measured: density 7.98 g/cm³ (theoretical (fully dense)).", "Measured: density 8.03 g/cm³ (theoretical density).", "Measured: heat capacity 66.53 J/(mol K) (298.15 K).", "Measured: linear thermal expansion coefficient 8.6 10⁻⁶/K (298 K).", "Measured: volume 16.23 Å³/atom (diffraction)."], "structure": {"cell": {"a": 3.655, "b": 14.587, "c": 3.642}, "sites": [["Hf", "4c", 0, 0.1058, 0.25], ["Si", "4c", 0, 0.4468, 0.25], ["Si", "4c", 0, 0.7498, 0.25]], "relaxed_in": "r²SCAN", "starting_structure": "a measured one from the Crystallography Open Database"}, "ground_state": {"method": "r²SCAN", "program": "dft", "energy_above_hull_meV_per_atom": 10, "magnetic_order": "none"}, "notes_on_the_results": {"notes": ["The wavevectors were chosen by the learned potentials PET-OMAD and PET-MAD, which give 9.0 and 8.7 × 10⁻⁶/K for the mean coefficient at 300 K, on structures that the potentials relaxed and DFT didn't. In our tests such a set typically missed a denser one's mean coefficient by 1%, and one time in ten by 4%, and an axis by three times as much.", "No mode at these wavevectors has a negative Grüneisen parameter.", "In DFT the crystal has no imaginary mode at the wavevectors that were calculated for these numbers, near the volume that zero-point motion gives it. The electrons are smeared by 0.25 eV, which can hide an instability that comes from states near the Fermi level. The crystal is stable throughout the zone in the learned potentials PET-OMAD, PET-MAD and PET-OMat, on structures that the potentials relaxed and DFT didn't.", "A separate calculation of its harmonic spectrum, by frozen waves, found no imaginary mode at its own wavevectors."]}, "run_times": {"this_property": ["The learned potential PET-OMAD, relaxation, and quasi-harmonic phonons in supercells (6-atom unit cell): 80 s on 4 vCPUs (Intel Xeon).", "The learned potential PET-MAD, relaxation, and quasi-harmonic phonons in supercells (6-atom unit cell): 2.2 min on 4 vCPUs (Intel Xeon).", "The learned potential PET-OMat, relaxation, and quasi-harmonic phonons in supercells (6-atom unit cell): 75 s on 4 vCPUs (Intel Xeon).", "r²SCAN single point (6 atoms, 896 k-points): 12 s on 4 vCPUs (AMD EPYC).", "r²SCAN single point, 75 runs: from 18 s to 31 s (both of those: 6 atoms, 896 k-points) on 16 vCPUs (AMD EPYC), summing to 29 min.", "Together these used 8.1 vCPU-hours."]}}